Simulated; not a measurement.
{"formula": "SnGe3O8", "space_group": "Immm", "property": "point defect", "of": {"defect": "Al on Sn's site"}, "method": {"name": "DD-RSH-CAM supercell at one k-point, with the atoms relaxed from where r²SCAN left them after a search in PBEsol (or, for a state with two separate holes, where PBEsol+U then moved them), and corrected for its size, with r²SCAN's changes of energy in a larger supercell of 252 atoms", "program": "VASP 6.6.1, with our DFT code for the band gap and the permittivities, and pydefect 0.10.1 for the correction", "known_error": "Four deep acceptors' levels were 0.4 to 1.2 eV deeper than measured; those tests had no larger supercell and no relaxation in the hybrid. No level for a second hole on a separate O was checked against measurement."}, "notes": ["Charges from +1 to −1 were calculated, in a supercell of 96 atoms whose images lie 10.8 Å apart. There, at one mean-value k-point, away from Γ, VASP relaxed twelve defect structures with PBEsol, and then, with r²SCAN, the best at each charge that the defect held. A relaxation stops, often at its first step in the second functional, once it is predicted to gain under 4 meV more in the first or 8 meV in the second, and that gain is counted. One that runs out of steps may have up to 50 meV left. The size correction (after Kumagai and Oba) uses a static permittivity of 10.8 to 19.6 by axis.", "The remaining notes are on the crystal's structure and ground state.", "The gap of an oxide of Zn, Cd, In or tetravalent Sn in r²SCAN is often half the real one."], "structure": {"cell": {"a": 5.914, "b": 6.322, "c": 6.424}, "sites": [["Sn", "2a", 0, 0, 0], ["Ge", "2b", 0, 0.5, 0.5], ["Ge", "4f", 0.2527, 0.5, 0], ["O", "4i", 0, 0, 0.3144], ["O", "4j", 0.5, 0, 0.3107], ["O", "8n", 0.2667, 0.1998, 0]], "relaxed_in": "r²SCAN", "starting_structure": "an ordered model of a disordered alloy, made by putting other elements into a structure from the Materials Project or the Crystallography Open Database and relaxing it with the learned potential PET-OMat"}, "values": {"host_band_gap_eV": 4.66, "stable_charges": [1, 0, -1], "further_charges_may_be_stable": true, "transition_levels": [{"charges": "+1/0", "above_valence_band_eV": 1.3, "below_conduction_band_eV": 3.36}, {"charges": "0/-1", "above_valence_band_eV": 1.87, "below_conduction_band_eV": 2.8}], "capture_of_a_carrier": {"charge_before": 0, "captures": "electron", "zero_phonon_line_eV": 2.8, "relaxation_energy_eV": 1.58, "mean_phonon_energy_meV": 62, "huang_rhys_factor": 25.4, "classical_barrier_to_nonradiative_capture_eV": 0.24, "emission_peak_if_radiative_eV": 1.22, "emission_width_at_300_K_eV": 0.81}}, "ground_state": {"method": "r²SCAN", "program": "our DFT code", "energy_above_hull_meV_per_atom": 42, "magnetic_order": "none"}, "notes_on_the_results": {"notes": ["VASP then relaxed the perfect cell and four of the defect's structures in DD-RSH-CAM, on the same lattice. The perfect cell's atoms moved by up to 0.01 Å, which gained 0.10 eV, and the defect's structures were given the same moves beforehand. The valence-band top is the perfect cell's highest level, moved by r²SCAN's step from its k-point to the true top. The gap of 4.66 eV is DD-RSH-CAM's by our DFT code on r²SCAN's structure, plus the 0.06 eV by which relaxing widened it at the cell's k-point. These values leave out spin–orbit coupling, which hardly changes the ground state's gap. DD-RSH-CAM's share of exact exchange falls from 100% at short range to 24% at long range, which is the inverse of the crystal's electronic permittivity, and is half way between at 0.3 Å.", "With r²SCAN, VASP also relaxed the states that are stable or nearly so in a larger supercell, of 252 atoms whose images lie 14.1 Å apart, and corrected them likewise. That changed their energies by −0.06 eV at 0 and −0.08 eV at −1. DD-RSH-CAM wasn't run in that cell, and its energies at those charges are given the same changes.", "At a charge of +1, DD-RSH-CAM was also run on a state with two holes on separate O atoms and parallel spins, which PBEsol and r²SCAN seldom keep. For its structure, VASP relaxed the state at a charge of 0 in PBEsol with a Hubbard U of 7 eV on O's 2p shell. It then started a second hole on each of two likely O atoms nearby, in turn, and kept the lowest result. The atoms' moves as that hole settled were added to the structure that the hybrid has at 0, and the hybrid relaxed them from there. No energy here includes the U. That state takes the same change from the larger supercell as the state at a charge of 0. With its holes 3.9 Å apart, and both 1.9 Å from the defect, it lies 0.42 eV below the search's own state at a charge of +1, and so is the one that counts. The search's state has no spin, and holds both holes in an O–O bond of 1.47 Å, a peroxide. The search may have missed a peroxide on another pair of O atoms that is lower than either state. That would put the second hole's level further above the valence-band top, and could leave the charge between the two levels unstable. The separate holes were calculated on no other pair of O atoms, nor with opposed spins, so a state with two holes may lie lower than any here. Nor was a third hole started on a further O, which might add a level.", "As the Fermi level rises through the gap, the defect's charge goes from +1 to 0, then −1. (+1/0) lies 1.30 eV above the valence-band top and 3.36 eV below the conduction-band bottom. (0/−1) lies 1.87 eV above the valence-band top and 2.80 eV below the conduction-band bottom.", "Counting from the valence-band top, the study from r²SCAN's energies, in HSE06's gap of 3.3 eV, has (0/−1) at 0.98 eV. That puts (0/−1) 2.30 eV below HSE06's conduction-band bottom. That study's energy at a charge of 0 isn't plain r²SCAN's, whose self-interaction tends to spread a carrier. The trapped hole's energy is taken from its orbital, as calculated in the same structure without that carrier. That study's figures are by VASP.", "At a charge of −1, it has 6 O at 1.91 to 1.95 Å, where Sn had 6 O at 2.02 Å. At a charge of 0, with one unpaired electron and 84% of the atoms' spin on one O, it has 6 O at 1.83 to 2.09 Å, where Sn had 6 O at 2.02 Å. At a charge of +1, with two unpaired electrons and 83% of the atoms' spin on two O, it has 6 O at 1.89 to 1.94 Å, where Sn had 6 O at 2.02 Å.", "The defect's own relaxation in DD-RSH-CAM gained 0.01 eV at +1, 0.07 eV at 0 and 0.03 eV at −1. With self-interaction taken out, the study in r²SCAN traps a hole 0.98 eV from the valence-band top, at a charge of 0. Methods can differ by half an eV or more on such a carrier, even on one structure.", "At a charge of 0 the defect can capture an electron from the conduction-band bottom, which frees 2.80 eV. The atoms then move, by 2.3 amu^½ Å in mass-weighted distance, and give 1.58 eV to phonons, so the emission peaks at 1.22 eV. Of that relaxation, 0.33 eV is the correction for the cell's size, mostly for the ions' polarisation beyond it. The motion and its forces are only those within the cell. By the forces that set off that motion, the phonons' mean energy is 62 meV, and so the Huang–Rhys factor is 25. That makes the band 0.74 eV wide at half its height in the cold, and 0.81 eV at 300 K. The two states' parabolas cross 0.24 eV up, which is the classical barrier to capture without light. Any error in DD-RSH-CAM's gap passes into these energies. Stiff modes rule the phonons' mean energy, so the Huang–Rhys factor is a lower bound. This hybrid's light wasn't checked against measurement.", "Except in the state with two separate holes, each charge's spin was chosen in PBEsol, at a k-point that splits degenerate levels, so a higher one may be the true one. Only the nearest neighbours are listed, so longer bonds may be left out.", "In the study in r²SCAN, the defect traps its first hole 0.77 eV more deeply than the perfect crystal does, and in the hybrid it binds its second 0.57 eV less deeply than its first. So the last hole at a charge of +1 may be bound hardly more deeply, if at all, than one that traps itself in the perfect crystal: it may belong or pass to the host, and that charge may not be stable. In our tests on nine oxides of Zn, Cd or main-group metals, DD-RSH-CAM's gap was always wider than the measured one, by 0.7 eV on average. So this gap may be too wide, and levels may lie nearer one edge or both than is given."]}, "run_times": {"this_property": ["Our DFT code, r²SCAN DFPT permittivity and Born charges with their ground state (12 atoms, 5×5×5 k-mesh, further k-points of its own for the field's response): 19 s on 16 vCPUs (AMD EPYC).", "Our DFT code, RPA@r²SCAN dielectric matrix at one q-point with its ground state (12 atoms, 4 k-points, 1,078 empty bands, 150 eV screening cutoff): 12 s on 16 vCPUs (AMD EPYC).", "Our DFT code, DD-RSH-CAM single point (12 atoms, 108 k-points): 33 s on 16 vCPUs (AMD EPYC).", "Our DFT code, r²SCAN single point (12 atoms, 72 k-points): 5 s on 4 vCPUs (Intel Xeon 6975P-C).", "Our DFT code, HSE06 single point (12 atoms, 108 k-points): 17 s on 16 vCPUs (AMD EPYC).", "Our DFT code, r²SCAN single point with band energies (12 atoms, 192 k-points, bands at 4 k-points): 6 s on 4 vCPUs (AMD EPYC 9R45).", "Our DFT code, r²SCAN DFPT Γ-point phonons, permittivity and Born charges with their ground state (12 atoms, 5×5×5 k-mesh, further k-points of its own for the field's response): 95 s on 4 vCPUs (Intel Xeon 6975P-C).", "pydefect, finite-size charge corrections, 22 runs: 2 to 5 s each on 4 vCPUs, summing to 58 s.", "Its runs, timed or not, include those on the perfect crystal, and the semilocal search for the defect's structures."]}}